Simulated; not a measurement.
{"series": "Capture at the levels of P_Si–v_Si in α-quartz SiO₂", "what_changes": "the charge", "about": "These values are gathered from the members' own records, and the series may have further members that aren't given here. A pair of members is compared in the methods that have both. The methods disagree on it if two put it in opposite orders, each by more than any stated margin, and it's otherwise too close to tell if one is within that margin. Signs are counted likewise. A percentage is null where the mean size is within the margin. Agreement between methods doesn't show that they're right.", "quantities": [{"quantity": "the level above the valence band, in eV", "methods_and_checks": ["DFT, in supercells of 120 to 224 sites, with the screened hybrid HSE06, r²SCAN with 1/ε∞ of exact exchange (DD-r²SCAN), the middle-range hybrid HISS and plain r²SCAN. Each has its own band edges and its own curves, along the line between the two charges' minima. A small v is a vacancy. HSE06's levels passed their lab check, missing 55 measured ones, mostly in Si, Ge and GaN, by 0.13 eV on average (10% of the gap), while HISS's and r²SCAN's failed it. HSE06's differences within a host missed by 0.14 eV, nearly their own mean size, its only three in oxides were about 0.4 eV too shallow, and no gate oxide or silicon nitride was checked."], "members": [{"member": "(+1/0)", "note": "Its own record has further notes.", "HSE06": 2.49, "DD-r²SCAN": 4.16, "HISS": 3.1, "r²SCAN": 1.64}, {"member": "(-1/-2)", "note": "-2 is never the stable charge. Its own record has further notes.", "HSE06": 5.23, "r²SCAN": 4.04}], "agreement": {"margin": 0.03, "all methods": {"on_each_member's_sign": {"disagree": 0}, "on_each_pair's_order": {"disagree": 0}}, "r²SCAN against HSE06": {"on_each_member's_sign": {"disagree": 0}, "on_each_pair's_order": {"disagree": 0}, "mean_difference": -1.02, "mean_absolute_difference_as_percent_of_the_mean_size": 26.4, "mean_absolute_difference_in_changes_between_members_as_percent_of_their_mean_size": 12.4}}}, {"quantity": "the mean of the two charges' relaxation energies, in eV", "methods_and_checks": ["DFT, in supercells of 120 to 224 sites, with the screened hybrid HSE06, r²SCAN with 1/ε∞ of exact exchange (DD-r²SCAN), the middle-range hybrid HISS and plain r²SCAN. Each has its own band edges and its own curves, along the line between the two charges' minima. A small v is a vacancy. These missed their lab check: 20 in HSE06, mostly in GaN, were too large by 0.17 eV on average (53% of their mean), as an offset and not a factor, though changes within a host were good to 28%."], "members": [{"member": "(+1/0)", "note": "Its own record has further notes. r²SCAN's rests on an extended curve. In r²SCAN the relaxation energy of P_Si–v_Si(+1) is from a calculated point that the curves leave out, where the carrier has partly spread.", "HSE06": 3.37, "DD-r²SCAN": 3.69, "HISS": 3.6}, {"member": "(-1/-2)", "note": "-2 is never the stable charge. Its own record has further notes. HSE06's and r²SCAN's rest on an extended curve.", "HSE06": 3.81, "r²SCAN": 3.32}]}, {"quantity": "the classical barrier to capturing an electron, in eV, where the level is in the gap and the curves give one under 2.5", "methods_and_checks": ["DFT, in supercells of 120 to 224 sites, with the screened hybrid HSE06, r²SCAN with 1/ε∞ of exact exchange (DD-r²SCAN), the middle-range hybrid HISS and plain r²SCAN. Each has its own band edges and its own curves, along the line between the two charges' minima. A small v is a vacancy. These missed their lab check: half of 16 in HSE06 were 0.12 to 2.3 eV where the measured activation energy is under 0.09, so a high one doesn't show that the real capture is slow."], "members": [{"member": "(+1/0)", "note": "Its own record has further notes. HSE06's rests on an extended curve."}, {"member": "(-1/-2)", "note": "-2 is never the stable charge. Its own record has further notes."}]}]}